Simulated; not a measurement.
{"formula": "Ba2CaAl2As4", "space_group": "C2/m", "property": "refractive index and optical absorption", "method": {"name": "r²SCAN+rVV10 by independent particles, moved to HSE06's gap, without excitons, local fields, phonons or spin–orbit coupling", "program": "dft", "known_error": "In our tests on 54 crystals with direct gaps over 1.2 eV, it missed the refractive index measured below the gap by 3% on average, while Abbe numbers were about a quarter too high, and absorption near the edge was often only half the measured."}, "notes": ["Coordinates of k are in the reciprocal axes of the conventional cell."], "caution": "Some of these results are doubtful; see the notes after them.", "values": {"refractive_index_at_long_wavelengths": 3.03, "electronic_permittivity": 9.18, "refractive_index_at_589_nm": 3.64, "refractive_index_at_589_nm_by_polarisation": {"along b": 3.32, "at 19° from a": 3.62, "at 38° from c": 3.95}, "birefringence_at_long_wavelengths": 0.096, "birefringence_at_589_nm": 0.637, "abbe_number": null, "onset_of_direct_absorption_at_1_per_μm_eV": 1.34, "onset_above_band_gap_eV": 0.51, "onset_of_direct_absorption_at_10_per_μm_eV": 2.22, "direct_absorption_at_589_nm_per_μm": 5.4, "efficiency_of_an_ideal_solar_cell_0.5_μm_thick_by_direct_absorption_percent": 19.2}, "structure": {"cell": {"a": 15.914, "b": 4.129, "c": 7.767, "beta": 109.65}, "sites": [["Ba", "4i", 0.1235, 0, 0.5445], ["Ca", "2a", 0, 0, 0], ["Al", "4i", 0.3296, 0, 0.0231], ["As", "4i", 0.2106, 0, 0.181], ["As", "4i", 0.475, 0, 0.2502]], "relaxed_in": "r²SCAN+rVV10", "starting_structure": "a calculated one from the Alexandria database"}, "ground_state": {"method": "r²SCAN+rVV10", "program": "dft", "energy_above_hull_meV_per_atom": 5, "magnetic_order": "none"}, "notes_on_the_results": {"notes": ["Every transition is moved up by 0.27 eV, which makes the least direct gap 0.89 eV, as in HSE06. The band gap in HSE06 is 0.84 eV, and without phonons nothing is absorbed between the two.", "The transition across r²SCAN+rVV10's least direct gap, at the zone-boundary point k = (1, 0, 0), is weak: its Kane energy 2|p|²/m is 0.21 eV, as a mean over polarisations. The first transition at that point whose mean Kane energy is 1 eV or more lies 1.96 eV higher.", "Direct absorption that is under 1 per μm, but can still matter in a thick piece, begins at the least direct gap of 0.89 eV.", "Some polarisation reaches 1 per μm at 0.93 eV, and at 1.92 eV all of them do, a spread of 0.98 eV. The first polarisation lies at 9° from c and the last at 52° from c, 61° apart.", "Up to 8 eV, the mean ε₂, smoothed, has a peak of 15 at 4.4 eV.", "Light of 589 nm lies above the direct gap, so the index there is the real part of a complex one, which we haven't tested and which can change fast with the wavelength. The mean index rises by 0.1511 from 656 to 486 nm, for an Abbe number of 17.5, which doesn't count, since the crystal absorbs at or near those wavelengths.", "Sunlight (AM1.5G) offers 52.6 mA/cm² above the band gap of 0.84 eV, of which a film 500 nm thick on a mirror, with no reflection at its front, absorbs 38.4 by direct transitions. With only the radiative loss of a perfect absorber with that gap, a film's efficiency would be 19.2%.", "The onsets share the error of HSE06's gap. In our tests on 27 semiconductors to which it gave under 1 eV, HSE06 missed the measured gap by 0.2 eV on average.", "The remaining notes are on the crystal's structure and ground state.", "At its size, the gap in r²SCAN+rVV10 is typically 20 to 40% too narrow, by our tests, and can be under half the real one."]}, "run_times": {"this_property": ["HSE06 single point with band energies (9 atoms, 80 k-points, bands at 3 k-points): 24 s on 16 vCPUs (AMD EPYC).", "r²SCAN+rVV10 single point with independent-particle optics, 2 runs (9 atoms, 144 k-points): 28 s (1 k-point for the optics, 30 empty bands) and 7.8 min (59 empty bands) on 4 vCPUs (AMD EPYC).", "Together these used 40 vCPU-minutes."]}}